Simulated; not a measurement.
{"formula": "C13HF9N2", "space_group": "P-1", "property": "orbital make-up of the electronic states", "method": {"name": "r²SCAN+rVV10, with Löwdin's projections of the states", "program": "our DFT code", "known_error": "In our tests on 61 crystals, our DFT code and VASP agreed within 0.05 eV on a centre and 1 point on a share nine times in ten, but another choice of orbitals often changes a share by 10 to 60% of itself, and typically moves a centre by 0.1 eV, or by 0.3 for an early metal's d and 0.7 for a metal's p."}, "notes": ["Our DFT code projects the states on free atoms' orbitals, made orthogonal by Löwdin's method, and our own script averages over energy, so counts and shares are approximate.", "A shell's centre is the mean energy of the middle 80% of its filled states, over all its element's atoms, and its marks are the means around their 10% and 90% points. Its count includes its share of the bonds, so a formally empty shell has one too.", "Energies are from the valence-band top, and states are counted down to −12 eV. A shell may have gaps between its marks, so its centre is a mean and needn't be a level. Weight in a distant band can pull a mark far out, and the centre too.", "The shares of the highest filled and the lowest empty state are means over any states that are degenerate with them. Those within 0.3 eV can differ, since a flatter band nearby can outweigh that state.", "The rest of the states lies in shells that aren't named, such as most elements' outer s, or in no orbital, as between the atoms.", "The remaining notes are on the crystal's structure and ground state.", "In a crystal of molecules, the gap in r²SCAN+rVV10 was typically 35 to 45% narrower than by G₀W₀ in our tests."], "caution": "Some of these results are doubtful; see the notes after them.", "structure": {"cell": {"a": 3.602, "b": 12.265, "c": 13.661, "alpha": 68.08, "beta": 82.4, "gamma": 89.61}, "sites": [["C", "2i", 0.0125, 0.1197, 0.206], ["C", "2i", 0.0243, 0.8893, 0.2639], ["C", "2i", 0.0227, 0.137, 0.3012], ["C", "2i", 0.0304, 0.3567, 0.6566], ["C", "2i", 0.0724, 0.7581, 0.6876], ["C", "2i", 0.0865, 0.7836, 0.8792], ["C", "2i", 0.1108, 0.0092, 0.1938], ["C", "2i", 0.1622, 0.7011, 0.2432], ["C", "2i", 0.1816, 0.6656, 0.7729], ["C", "2i", 0.1761, 0.1724, 0.635], ["C", "2i", 0.186, 0.6786, 0.8694], ["C", "2i", 0.1864, 0.8236, 0.2044], ["C", "2i", 0.2009, 0.2936, 0.5965], ["H", "2i", 0.4824, 0.8905, 0.0433], ["N", "2i", 0.3037, 0.0131, 0.1026], ["N", "2i", 0.351, 0.9021, 0.1096], ["F", "2i", 0.0486, 0.7449, 0.5966], ["F", "2i", 0.0641, 0.4732, 0.615], ["F", "2i", 0.0975, 0.7897, 0.9745], ["F", "2i", 0.1429, 0.0534, 0.3835], ["F", "2i", 0.2816, 0.5659, 0.7626], ["F", "2i", 0.2933, 0.5913, 0.9514], ["F", "2i", 0.3232, 0.6424, 0.1853], ["F", "2i", 0.3547, 0.1174, 0.5765], ["F", "2i", 0.3984, 0.3544, 0.5024]], "relaxed_in": "r²SCAN+rVV10", "starting_structure": "a measured one from the Crystallography Open Database"}, "values": {"filled_shells": {"C 2p": {"electrons_per_atom": 2.3, "centre_eV": -5.99, "lower_mark_eV": -10.5, "upper_mark_eV": -0.8}, "H 1s": {"electrons_per_atom": 0.4, "centre_eV": -8.49, "lower_mark_eV": -11.2, "upper_mark_eV": -5.7}, "N 2p": {"electrons_per_atom": 3.3, "centre_eV": -5.29, "lower_mark_eV": -10.2, "upper_mark_eV": -1.3}, "F 2p": {"electrons_per_atom": 5.2, "centre_eV": -6.4, "lower_mark_eV": -9.5, "upper_mark_eV": -3.6}}, "shares_within_0.3_eV_of_the_valence_band_top_percent": {"C 2p": 64, "N 2p": 19, "F 2p": 15, "the rest": 1}, "shares_within_0.3_eV_of_the_conduction_band_bottom_percent": {"C 2p": 61, "N 2p": 29, "F 2p": 6, "the rest": 3}, "shares_of_the_highest_filled_state_percent": {"C 2p": 66, "F 2p": 17, "N 2p": 16, "the rest": 1}, "shares_of_the_lowest_empty_state_percent": {"C 2p": 58, "N 2p": 32, "F 2p": 6, "the rest": 4}}, "ground_state": {"method": "r²SCAN+rVV10", "program": "our DFT code", "energy_above_hull_meV_per_atom": 326, "magnetic_order": "none"}, "notes_on_the_results": {"notes": ["What a shell has below the lowest energy that is counted, as in the 2s bands of N, O and F, is left out, so its count can be short. That limit may run through a band here, so the marks and centres of C 2p, H 1s and N 2p may depend on it.", "The remaining notes are on the crystal's structure and ground state.", "Its volume ends 7% smaller than in the measured structure from which it began. The calculation leaves out thermal and zero-point expansion."]}, "run_times": {"this_property": ["Our DFT code, r²SCAN+rVV10 single point with density of states (50 atoms, 63 k-points, 400-point k-mesh for the density of states): 4.4 min on 16 vCPUs (Intel Xeon)."]}}